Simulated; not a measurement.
{"formula": "Mg2RhGa3", "space_group": "C2/c", "property": "Bader charges", "method": {"name": "r²SCAN, with Bader's analysis of the density", "program": "our DFT code", "known_error": "In our tests on over 100 crystals, our DFT code's and VASP's mean charges of an element differed by 0.01 e in the median, and by about 0.3 e at most, in perchlorates, where our DFT code's match a calculation with all the electrons."}, "notes": ["Sites are numbered by element in the order of the structure's list, and are given only where an element's atoms differ by 0.05 e or more.", "A Bader charge is not an oxidation state: in a salt it's usually smaller, and in an alloy it also counts how the atoms share the space.", "Our own script averages the atoms' charges, and gives any maximum of the density on a bond between two like atoms of a non-metal or metalloid to those atoms.", "Electrons between the atoms, as in an electride, count as an atom's unless the density has a maximum there."], "structure": {"cell": {"a": 7.016, "b": 6.504, "c": 9.39, "beta": 110.6}, "sites": [["Mg", "8f", 0.122, 0.1708, 0.0702], ["Rh", "4e", 0, 0.8511, 0.25], ["Ga", "4e", 0, 0.4751, 0.25], ["Ga", "8f", 0.2526, 0.3473, 0.6229]], "relaxed_in": "r²SCAN", "starting_structure": "a calculated one from the Alexandria database"}, "values": {"mean_charges_e": {"Mg": 1.55, "Rh": -2.01, "Ga": -0.37}, "charges_of_unlike_sites_e": {"Ga1": -0.27, "Ga2": -0.41}, "mean_basin_volumes_Å3": {"Mg": 6.2, "Rh": 28.3, "Ga": 19.9}}, "ground_state": {"method": "r²SCAN", "program": "our DFT code", "energy_above_hull_meV_per_atom": 93, "magnetic_order": "none"}, "notes_on_the_results": {"notes": ["The remaining notes are on the crystal's structure and ground state.", "Another structure of this formula, one from Alexandria in space group P6_3/mmc, lies 85 meV per atom below the crystal."]}, "run_times": {"this_property": ["Our DFT code, r²SCAN single point with Bader charges (12 atoms, 432 k-points): 25 s on 16 vCPUs (Intel Xeon)."]}}